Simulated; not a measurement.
{"material": "amorphous Ti₀.₆Ga₀.₄O₁.₈ on GaN", "family": "amorphous insulators on GaN and silicon carbide", "design": {"channel": "GaN", "host": "Ti", "guest": "Ga", "share": 0.4, "nitrogen": 0}, "what": "one periodic stack of amorphous Ti₀.₆Ga₀.₄O₁.₈ and GaN(0001), with two interfaces", "formula": "Ga136Ti24H18N120O81", "method": "Quenched from the melt with the learned potential PET-MAD, and partly relaxed in r²SCAN with the channel's inner planes held. The barriers use this stack's line-up, HSE06 edges for the channel, and dielectric-dependent PBE0 edges for the vibrating glass. The channel is two mirrored halves, whose backs are capped with hydrogen and face each other across a gap.", "check_against_measurements": {"summary": "Barriers for holes were compared with 18 photoemission values from three groups, mostly of simple oxides on GaN. A change of insulator within one group's values was 0.63 eV off, against 1.03 eV for predicting no change, but among the metal oxides alone it was hardly better than predicting no change. Barriers for electrons failed the same check (1.6 eV off, no better than no change), and oxynitrides, the interface's own dipole and the other properties are unchecked.", "properties": {"barrier for holes": {"bar": "missed, with an error in a change of 0.63 eV, where 0.5 was allowed and predicting no change gives 1.03", "least_change_taken_as_resolved": "0.65 eV"}}, "failed": {"barrier for electrons": "an error in a change of 1.63 eV, against a bar of 0.50 and 1.60 for predicting no change"}}, "caveats": ["The hybrid's gaps of these glasses can miss those of real films by about 2 eV either way. Silica's is 9.9 eV against a measured 8.9 (Afanas'ev and Stesmans, 2000), and MgO's barriers on GaN are 2.3 eV for holes and 0.1 for electrons, against a measured 1.2 and 2.8 (Supardan and colleagues, 2019)."], "caution": "Some of these results are doubtful; see the notes after them.", "against_photoemission": "This very pair wasn't compared. In the check's TiO₂ on GaN, the insulator's conduction edge over the channel's valence edge is 0.53 eV above one group's measured value, and the barrier for holes is 0.34 eV above one group's measured value. This design may miss by another amount.", "quench_ps": 13.8, "barriers_ev": {"electrons": 1.209, "holes": 0.793}, "r2scan_gap_at_one_k_point_ev": 2.354, "largest_force_left_ev_angstrom": 0.12, "structure_from_learned_potential": {"lattice_angstrom": [[9.567, 5.524, 0.0], [-9.567, 5.524, 0.0], [0.0, 0.0, 45.813]], "sites_fractional": [["Ga", 0.0003, 0.5024, 0.6128], ["Ga", 0.166, 0.8363, 0.6123], ["Ga", 0.9962, 0.9974, 0.6099], ["Ga", 0.1617, 0.3306, 0.6107], ["Ga", 0.3296, 0.6648, 0.6113], ["Ga", 0.3304, 0.1679, 0.6123], ["Ga", 0.4929, 0.4959, 0.6114], ["Ga", 0.6644, 0.8313, 0.6107], ["Ga", 0.499, 0.0019, 0.6132], ["Ga", 0.6645, 0.3303, 0.6152], ["Ga", 0.8264, 0.6603, 0.612], ["Ga", 0.8314, 0.1661, 0.6125], ["N", 0.1647, 0.6683, 0.5984], ["N", 0.3344, 0.0034, 0.5986], ["N", 0.1645, 0.165, 0.5971], ["N", 0.3283, 0.4985, 0.5976], ["N", 0.4965, 0.8339, 0.5987], ["N", 0.5015, 0.3329, 0.5989], ["N", 0.6616, 0.6632, 0.5977], ["N", 0.8283, 0.9984, 0.5974], ["N", 0.6649, 0.1665, 0.5992], ["N", 0.8309, 0.495, 0.5992], ["N", 0.9946, 0.828, 0.5986], ["N", 0.9974, 0.3355, 0.5983], ["Ga", 0.1661, 0.6667, 0.5557], ["Ga", 0.334, 0.0008, 0.5559], ["Ga", 0.167, 0.1667, 0.5551], ["Ga", 0.3329, 0.4999, 0.5552], ["Ga", 0.4996, 0.8339, 0.5558], ["Ga", 0.501, 0.3332, 0.5561], ["Ga", 0.6662, 0.6661, 0.5554], ["Ga", 0.8325, 0.0001, 0.5553], ["Ga", 0.6665, 0.167, 0.5563], ["Ga", 0.8327, 0.4986, 0.5563], ["Ga", 0.9992, 0.8322, 0.5558], ["Ga", 0.9995, 0.3338, 0.5557], ["N", 0.0, 0.5, 0.5418], ["N", 0.1667, 0.8333, 0.5418], ["N", 0.0, 0.0, 0.5418], ["N", 0.1667, 0.3333, 0.5418], ["N", 0.3333, 0.6667, 0.5418], ["N", 0.3333, 0.1667, 0.5418], ["N", 0.5, 0.5, 0.5418], ["N", 0.6667, 0.8333, 0.5418], ["N", 0.5, 0.0, 0.5418], ["N", 0.6667, 0.3333, 0.5418], ["N", 0.8333, 0.6667, 0.5418], ["N", 0.8333, 0.1667, 0.5418], ["Ga", 0.0, 0.5, 0.4991], ["Ga", 0.1667, 0.8333, 0.4991], ["Ga", 0.0, 0.0, 0.4991], ["Ga", 0.1667, 0.3333, 0.4991], ["Ga", 0.3333, 0.6667, 0.4991], ["Ga", 0.3333, 0.1667, 0.4991], ["Ga", 0.5, 0.5, 0.4991], ["Ga", 0.6667, 0.8333, 0.4991], ["Ga", 0.5, 0.0, 0.4991], ["Ga", 0.6667, 0.3333, 0.4991], ["Ga", 0.8333, 0.6667, 0.4991], ["Ga", 0.8333, 0.1667, 0.4991], ["N", 0.1667, 0.6667, 0.4851], ["N", 0.3333, 1.0, 0.4851], ["N", 0.1667, 0.1667, 0.4851], ["N", 0.3333, 0.5, 0.4851], ["N", 0.5, 0.8333, 0.4851], ["N", 0.5, 0.3333, 0.4851], ["N", 0.6667, 0.6667, 0.4851], ["N", 0.8333, 1.0, 0.4851], ["N", 0.6667, 0.1667, 0.4851], ["N", 0.8333, 0.5, 0.4851], ["N", 0.0, 0.8333, 0.4851], ["N", 1.0, 0.3333, 0.4851], ["Ga", 0.1667, 0.6667, 0.4424], ["Ga", 0.3333, 1.0, 0.4424], ["Ga", 0.1667, 0.1667, 0.4424], ["Ga", 0.3333, 0.5, 0.4424], ["Ga", 0.5, 0.8333, 0.4424], ["Ga", 0.5, 0.3333, 0.4424], ["Ga", 0.6667, 0.6667, 0.4424], ["Ga", 0.8333, 1.0, 0.4424], ["Ga", 0.6667, 0.1667, 0.4424], ["Ga", 0.8333, 0.5, 0.4424], ["Ga", 0.0, 0.8333, 0.4424], ["Ga", 1.0, 0.3333, 0.4424], ["N", 0.0, 0.5, 0.4284], ["N", 0.1667, 0.8333, 0.4284], ["N", 0.0, 0.0, 0.4284], ["N", 0.1667, 0.3333, 0.4284], ["N", 0.3333, 0.6667, 0.4284], ["N", 0.3333, 0.1667, 0.4284], ["N", 0.5, 0.5, 0.4284], ["N", 0.6667, 0.8333, 0.4284], ["N", 0.5, 0.0, 0.4284], ["N", 0.6667, 0.3333, 0.4284], ["N", 0.8333, 0.6667, 0.4284], ["N", 0.8333, 0.1667, 0.4284], ["Ga", 0.0, 0.5, 0.3857], ["Ga", 0.1667, 0.8333, 0.3857], ["Ga", 0.0, 0.0, 0.3857], ["Ga", 0.1667, 0.3333, 0.3857], ["Ga", 0.3333, 0.6667, 0.3857], ["Ga", 0.3333, 0.1667, 0.3857], ["Ga", 0.5, 0.5, 0.3857], ["Ga", 0.6667, 0.8333, 0.3857], ["Ga", 0.5, 0.0, 0.3857], ["Ga", 0.6667, 0.3333, 0.3857], ["Ga", 0.8333, 0.6667, 0.3857], ["Ga", 0.8333, 0.1667, 0.3857], ["N", 0.1667, 0.6667, 0.3717], ["N", 0.3333, 1.0, 0.3717], ["N", 0.1667, 0.1667, 0.3717], ["N", 0.3333, 0.5, 0.3717], ["N", 0.5, 0.8333, 0.3717], ["N", 0.5, 0.3333, 0.3717], ["N", 0.6667, 0.6667, 0.3717], ["N", 0.8333, 1.0, 0.3717], ["N", 0.6667, 0.1667, 0.3717], ["N", 0.8333, 0.5, 0.3717], ["N", 0.0, 0.8333, 0.3717], ["N", 1.0, 0.3333, 0.3717], ["H", 0.3333, 1.0, 0.3494], ["H", 0.1667, 0.1667, 0.3494], ["H", 0.3333, 0.5, 0.3494], ["H", 0.5, 0.8333, 0.3494], ["H", 0.6667, 0.6667, 0.3494], ["H", 0.6667, 0.1667, 0.3494], ["H", 0.8333, 0.5, 0.3494], ["H", 0.0, 0.8333, 0.3494], ["H", 1.0, 0.3333, 0.3494], ["Ga", 0.0002, 0.4991, 0.0023], ["Ga", 0.1658, 0.8292, 0.0018], ["Ga", 0.9948, 0.9935, 0.9974], ["Ga", 0.1616, 0.3306, 0.9983], ["Ga", 0.3313, 0.6651, 0.9991], ["Ga", 0.3307, 0.1619, 0.0002], ["Ga", 0.495, 0.4942, 0.0012], ["Ga", 0.6611, 0.8353, 0.0038], ["Ga", 0.4961, 0.9978, 0.0006], ["Ga", 0.659, 0.3273, 0.999], ["Ga", 0.8285, 0.6634, 0.9992], ["Ga", 0.8289, 0.1657, 0.0008], ["N", 0.1678, 0.6658, 0.0156], ["N", 0.3302, 0.9972, 0.0147], ["N", 0.1616, 0.1621, 0.012], ["N", 0.3287, 0.4971, 0.0131], ["N", 0.4929, 0.8312, 0.0152], ["N", 0.496, 0.3288, 0.015], ["N", 0.6623, 0.6644, 0.0137], ["N", 0.8346, 0.0011, 0.0141], ["N", 0.6614, 0.1641, 0.0147], ["N", 0.8277, 0.4958, 0.0126], ["N", 0.9967, 0.8293, 0.0137], ["N", 0.9971, 0.3302, 0.0143], ["Ga", 0.1677, 0.6671, 0.0573], ["Ga", 0.3333, 0.9999, 0.057], ["Ga", 0.1658, 0.1659, 0.0556], ["Ga", 0.3323, 0.4997, 0.0561], ["Ga", 0.4981, 0.833, 0.0573], ["Ga", 0.4998, 0.3323, 0.0569], ["Ga", 0.6664, 0.6658, 0.0567], ["Ga", 0.835, 0.0011, 0.0567], ["Ga", 0.6659, 0.1665, 0.0568], ["Ga", 0.8321, 0.4993, 0.0561], ["Ga", 0.9996, 0.8332, 0.0563], ["Ga", 0.0001, 0.3327, 0.0567], ["N", 0.0, 0.5, 0.0707], ["N", 0.1667, 0.8333, 0.0707], ["N", 0.0, 0.0, 0.0707], ["N", 0.1667, 0.3333, 0.0707], ["N", 0.3333, 0.6667, 0.0707], ["N", 0.3333, 0.1667, 0.0707], ["N", 0.5, 0.5, 0.0707], ["N", 0.6667, 0.8333, 0.0707], ["N", 0.5, 0.0, 0.0707], ["N", 0.6667, 0.3333, 0.0707], ["N", 0.8333, 0.6667, 0.0707], ["N", 0.8333, 0.1667, 0.0707], ["Ga", 0.0, 0.5, 0.1134], ["Ga", 0.1667, 0.8333, 0.1134], ["Ga", 0.0, 0.0, 0.1134], ["Ga", 0.1667, 0.3333, 0.1134], ["Ga", 0.3333, 0.6667, 0.1134], ["Ga", 0.3333, 0.1667, 0.1134], ["Ga", 0.5, 0.5, 0.1134], ["Ga", 0.6667, 0.8333, 0.1134], ["Ga", 0.5, 0.0, 0.1134], ["Ga", 0.6667, 0.3333, 0.1134], ["Ga", 0.8333, 0.6667, 0.1134], ["Ga", 0.8333, 0.1667, 0.1134], ["N", 0.1667, 0.6667, 0.1274], ["N", 0.3333, 1.0, 0.1274], ["N", 0.1667, 0.1667, 0.1274], ["N", 0.3333, 0.5, 0.1274], ["N", 0.5, 0.8333, 0.1274], ["N", 0.5, 0.3333, 0.1274], ["N", 0.6667, 0.6667, 0.1274], ["N", 0.8333, 1.0, 0.1274], ["N", 0.6667, 0.1667, 0.1274], ["N", 0.8333, 0.5, 0.1274], ["N", 0.0, 0.8333, 0.1274], ["N", 1.0, 0.3333, 0.1274], ["Ga", 0.1667, 0.6667, 0.1701], ["Ga", 0.3333, 1.0, 0.1701], ["Ga", 0.1667, 0.1667, 0.1701], ["Ga", 0.3333, 0.5, 0.1701], ["Ga", 0.5, 0.8333, 0.1701], ["Ga", 0.5, 0.3333, 0.1701], ["Ga", 0.6667, 0.6667, 0.1701], ["Ga", 0.8333, 1.0, 0.1701], ["Ga", 0.6667, 0.1667, 0.1701], ["Ga", 0.8333, 0.5, 0.1701], ["Ga", 0.0, 0.8333, 0.1701], ["Ga", 1.0, 0.3333, 0.1701], ["N", 0.0, 0.5, 0.184], ["N", 0.1667, 0.8333, 0.184], ["N", 0.0, 0.0, 0.184], ["N", 0.1667, 0.3333, 0.184], ["N", 0.3333, 0.6667, 0.184], ["N", 0.3333, 0.1667, 0.184], ["N", 0.5, 0.5, 0.184], ["N", 0.6667, 0.8333, 0.184], ["N", 0.5, 0.0, 0.184], ["N", 0.6667, 0.3333, 0.184], ["N", 0.8333, 0.6667, 0.184], ["N", 0.8333, 0.1667, 0.184], ["Ga", 0.0, 0.5, 0.2268], ["Ga", 0.1667, 0.8333, 0.2268], ["Ga", 0.0, 0.0, 0.2268], ["Ga", 0.1667, 0.3333, 0.2268], ["Ga", 0.3333, 0.6667, 0.2268], ["Ga", 0.3333, 0.1667, 0.2268], ["Ga", 0.5, 0.5, 0.2268], ["Ga", 0.6667, 0.8333, 0.2268], ["Ga", 0.5, 0.0, 0.2268], ["Ga", 0.6667, 0.3333, 0.2268], ["Ga", 0.8333, 0.6667, 0.2268], ["Ga", 0.8333, 0.1667, 0.2268], ["N", 0.1667, 0.6667, 0.2407], ["N", 0.3333, 1.0, 0.2407], ["N", 0.1667, 0.1667, 0.2407], ["N", 0.3333, 0.5, 0.2407], ["N", 0.5, 0.8333, 0.2407], ["N", 0.5, 0.3333, 0.2407], ["N", 0.6667, 0.6667, 0.2407], ["N", 0.8333, 1.0, 0.2407], ["N", 0.6667, 0.1667, 0.2407], ["N", 0.8333, 0.5, 0.2407], ["N", 0.0, 0.8333, 0.2407], ["N", 1.0, 0.3333, 0.2407], ["H", 0.3333, 1.0, 0.263], ["H", 0.1667, 0.1667, 0.263], ["H", 0.3333, 0.5, 0.263], ["H", 0.5, 0.8333, 0.263], ["H", 0.6667, 0.6667, 0.263], ["H", 0.6667, 0.1667, 0.263], ["H", 0.8333, 0.5, 0.263], ["H", 0.0, 0.8333, 0.263], ["H", 1.0, 0.3333, 0.263], ["Ga", 0.679, 0.1508, 0.8138], ["Ti", 0.2189, 0.491, 0.7425], ["O", 0.9511, 0.4254, 0.8636], ["O", 0.7015, 0.6281, 0.7583], ["O", 0.1679, 0.3312, 0.7638], ["O", 0.8768, 0.8159, 0.9077], ["O", 0.1104, 0.4795, 0.9118], ["O", 0.6148, 0.7321, 0.9178], ["O", 0.1445, 0.3252, 0.9584], ["O", 0.9883, 0.0092, 0.7594], ["O", 0.1634, 0.9619, 0.9167], ["Ti", 0.5219, 0.8443, 0.9329], ["O", 0.1085, 0.5333, 0.7664], ["Ti", 0.0037, 0.3258, 0.7895], ["O", 0.6865, 0.4819, 0.8122], ["O", 0.6221, 0.2978, 0.9586], ["Ti", 0.1449, 0.4855, 0.8574], ["O", 0.8564, 0.1738, 0.6519], ["O", 0.6832, 0.1111, 0.7101], ["O", 0.9638, 0.9474, 0.9574], ["O", 0.0808, 0.0181, 0.8631], ["O", 0.8244, 0.6792, 0.9584], ["Ga", 0.6264, 0.3553, 0.7801], ["O", 0.2227, 0.7477, 0.7004], ["O", 0.0229, 0.6593, 0.9175], ["Ti", 0.1503, 0.1573, 0.7764], ["O", 0.8846, 0.2502, 0.7568], ["Ga", 0.3242, 0.8232, 0.8403], ["Ti", 0.3099, 0.325, 0.6719], ["O", 0.4907, 0.3621, 0.7583], ["Ti", 0.838, 0.4829, 0.6763], ["Ti", 0.5283, 0.5317, 0.7347], ["Ti", 0.0341, 0.0005, 0.8998], ["O", 0.4742, 0.1413, 0.9109], ["O", 0.5341, 0.8303, 0.7047], ["Ti", 0.1693, 0.6329, 0.9374], ["O", 0.7088, 0.9303, 0.7561], ["O", 0.3449, 0.8342, 0.9177], ["Ga", 0.692, 0.6478, 0.7982], ["Ti", 0.6198, 0.8093, 0.8304], ["O", 0.636, 0.7971, 0.6508], ["O", 0.5338, 0.6599, 0.8078], ["O", 0.6608, 0.7068, 0.8602], ["O", 0.3419, 0.6806, 0.9583], ["O", 0.0483, 0.5331, 0.9641], ["O", 0.1856, 0.8709, 0.6511], ["Ga", 0.7746, 0.8158, 0.9443], ["O", 0.5859, 0.1766, 0.7841], ["O", 0.9914, 0.1598, 0.8001], ["O", 0.0706, 0.8955, 0.7065], ["O", 0.2155, 0.6651, 0.8612], ["Ti", 0.9835, 0.1421, 0.6696], ["O", 0.1303, 0.4418, 0.8198], ["Ga", 0.8544, 0.6174, 0.7432], ["O", 0.3376, 0.2054, 0.6518], ["Ti", 0.0579, 0.0355, 0.7207], ["Ti", 0.0902, 0.6696, 0.7884], ["O", 0.5144, 0.9975, 0.6545], ["O", 0.8043, 0.8315, 0.8096], ["O", 0.6088, 0.2871, 0.7147], ["Ti", 0.7782, 0.2893, 0.7321], ["O", 0.988, 0.0116, 0.6491], ["O", 0.6269, 0.6423, 0.7052], ["O", 0.236, 0.1316, 0.7431], ["Ti", 0.147, 0.3223, 0.92], ["O", 0.3447, 0.1449, 0.9599], ["O", 0.0098, 0.5362, 0.6543], ["O", 0.2485, 0.8008, 0.8037], ["O", 0.1551, 0.3208, 0.6511], ["O", 0.4893, 0.9933, 0.9595], ["O", 0.4688, 0.493, 0.6519], ["O", 0.7907, 0.4359, 0.7569], ["O", 0.173, 0.8275, 0.9609], ["O", 0.8864, 0.0216, 0.7034], ["O", 0.7869, 0.3249, 0.9138], ["O", 0.3286, 0.6759, 0.6522], ["Ga", 0.6394, 0.6396, 0.6665], ["O", 0.8856, 0.3835, 0.7016], ["Ga", 0.2402, 0.0769, 0.8422], ["O", 0.6543, 0.8591, 0.9642], ["O", 0.8515, 0.3285, 0.8109], ["Ga", 0.8353, 0.9837, 0.7865], ["Ga", 0.4943, 0.1532, 0.8698], ["O", 0.3408, 0.9901, 0.8537], ["Ti", 0.6769, 0.1747, 0.9369], ["O", 0.9657, 0.6028, 0.8199], ["Ga", 0.1729, 0.5931, 0.6779], ["Ti", 0.9107, 0.4869, 0.8976], ["Ti", 0.6916, 0.6465, 0.8918], ["Ga", 0.4209, 0.2266, 0.7266], ["O", 0.0112, 0.7327, 0.7636], ["O", 0.6342, 0.0029, 0.9158], ["O", 0.1468, 0.187, 0.6953], ["Ti", 0.2222, 0.9006, 0.6886], ["O", 0.4062, 0.584, 0.7466], ["O", 0.3849, 0.0703, 0.6999], ["O", 0.6517, 0.2283, 0.8483], ["O", 0.7766, 0.6095, 0.6507], ["O", 0.4829, 0.447, 0.9621], ["O", 0.3913, 0.2414, 0.8581], ["Ti", 0.4662, 0.3139, 0.9393], ["Ga", 0.0078, 0.7949, 0.94], ["Ti", 0.7005, 0.9571, 0.7191], ["O", 0.2447, 0.4091, 0.8764], ["O", 0.4109, 0.3759, 0.7071], ["Ti", 0.8248, 0.4556, 0.836], ["O", 0.7983, 0.1786, 0.9618], ["O", 0.2264, 0.1159, 0.8053], ["Ti", 0.3333, 0.9812, 0.9333], ["O", 0.552, 0.4606, 0.9006], ["O", 0.8583, 0.6027, 0.7038], ["O", 0.2987, 0.2839, 0.9174], ["O", 0.0118, 0.1508, 0.9082], ["O", 0.6758, 0.3158, 0.6566], ["Ga", 0.4938, 0.8257, 0.6671], ["O", 0.4935, 0.8416, 0.8469], ["Ga", 0.572, 0.1529, 0.6833], ["O", 0.1825, 0.4732, 0.704], ["O", 0.8041, 0.5398, 0.8751], ["O", 0.7099, 0.0032, 0.8139], ["Ga", 0.3816, 0.3675, 0.8813]]}, "structure_after_r2scan": {"lattice_angstrom": [[9.567, 5.524, 0.0], [-9.567, 5.524, 0.0], [0.0, 0.0, 45.813]], "sites_fractional": [["Ga", 0.0035, 0.5037, 0.613], ["Ga", 0.1688, 0.8377, 0.6127], ["Ga", 0.9989, 0.9989, 0.6104], ["Ga", 0.1642, 0.3317, 0.611], ["Ga", 0.3329, 0.6668, 0.6117], ["Ga", 0.3326, 0.1693, 0.6127], ["Ga", 0.4954, 0.497, 0.6115], ["Ga", 0.6669, 0.8317, 0.6106], ["Ga", 0.5021, 0.0031, 0.6135], ["Ga", 0.6681, 0.3315, 0.6154], ["Ga", 0.829, 0.6604, 0.612], ["Ga", 0.8341, 0.1669, 0.6128], ["N", 0.1677, 0.6699, 0.5987], ["N", 0.3371, 0.0048, 0.5989], ["N", 0.1669, 0.1663, 0.5973], ["N", 0.3308, 0.5, 0.5978], ["N", 0.4994, 0.8351, 0.5987], ["N", 0.5041, 0.334, 0.5991], ["N", 0.6642, 0.6636, 0.5977], ["N", 0.8311, 0.9993, 0.5976], ["N", 0.6675, 0.1673, 0.5993], ["N", 0.834, 0.4958, 0.5991], ["N", 0.9972, 0.8293, 0.5989], ["N", 0.9998, 0.3364, 0.5985], ["Ga", 0.1664, 0.6669, 0.556], ["Ga", 0.3344, 0.0011, 0.5562], ["Ga", 0.1673, 0.1669, 0.5553], ["Ga", 0.333, 0.5001, 0.5555], ["Ga", 0.4998, 0.8341, 0.5559], ["Ga", 0.5012, 0.3332, 0.5564], ["Ga", 0.6664, 0.6661, 0.5554], ["Ga", 0.8329, 0.0003, 0.5555], ["Ga", 0.6667, 0.1671, 0.5565], ["Ga", 0.833, 0.4985, 0.5563], ["Ga", 0.9995, 0.8324, 0.556], ["Ga", 0.9998, 0.334, 0.5559], ["N", 0.0, 0.5, 0.5418], ["N", 0.1667, 0.8333, 0.5418], ["N", 0.0, 0.0, 0.5418], ["N", 0.1667, 0.3333, 0.5418], ["N", 0.3333, 0.6667, 0.5418], ["N", 0.3333, 0.1667, 0.5418], ["N", 0.5, 0.5, 0.5418], ["N", 0.6667, 0.8333, 0.5418], ["N", 0.5, 0.0, 0.5418], ["N", 0.6667, 0.3333, 0.5418], ["N", 0.8333, 0.6667, 0.5418], ["N", 0.8333, 0.1667, 0.5418], ["Ga", 0.0, 0.5, 0.4991], ["Ga", 0.1667, 0.8333, 0.4991], ["Ga", 0.0, 0.0, 0.4991], ["Ga", 0.1667, 0.3333, 0.4991], ["Ga", 0.3333, 0.6667, 0.4991], ["Ga", 0.3333, 0.1667, 0.4991], ["Ga", 0.5, 0.5, 0.4991], ["Ga", 0.6667, 0.8333, 0.4991], ["Ga", 0.5, 0.0, 0.4991], ["Ga", 0.6667, 0.3333, 0.4991], ["Ga", 0.8333, 0.6667, 0.4991], ["Ga", 0.8333, 0.1667, 0.4991], ["N", 0.1667, 0.6667, 0.4851], ["N", 0.3333, 1.0, 0.4851], ["N", 0.1667, 0.1667, 0.4851], ["N", 0.3333, 0.5, 0.4851], ["N", 0.5, 0.8333, 0.4851], ["N", 0.5, 0.3333, 0.4851], ["N", 0.6667, 0.6667, 0.4851], ["N", 0.8333, 1.0, 0.4851], ["N", 0.6667, 0.1667, 0.4851], ["N", 0.8333, 0.5, 0.4851], ["N", 0.0, 0.8333, 0.4851], ["N", 1.0, 0.3333, 0.4851], ["Ga", 0.1667, 0.6667, 0.4424], ["Ga", 0.3333, 1.0, 0.4424], ["Ga", 0.1667, 0.1667, 0.4424], ["Ga", 0.3333, 0.5, 0.4424], ["Ga", 0.5, 0.8333, 0.4424], ["Ga", 0.5, 0.3333, 0.4424], ["Ga", 0.6667, 0.6667, 0.4424], ["Ga", 0.8333, 1.0, 0.4424], ["Ga", 0.6667, 0.1667, 0.4424], ["Ga", 0.8333, 0.5, 0.4424], ["Ga", 0.0, 0.8333, 0.4424], ["Ga", 1.0, 0.3333, 0.4424], ["N", 0.0, 0.5, 0.4284], ["N", 0.1667, 0.8333, 0.4284], ["N", 0.0, 0.0, 0.4284], ["N", 0.1667, 0.3333, 0.4284], ["N", 0.3333, 0.6667, 0.4284], ["N", 0.3333, 0.1667, 0.4284], ["N", 0.5, 0.5, 0.4284], ["N", 0.6667, 0.8333, 0.4284], ["N", 0.5, 0.0, 0.4284], ["N", 0.6667, 0.3333, 0.4284], ["N", 0.8333, 0.6667, 0.4284], ["N", 0.8333, 0.1667, 0.4284], ["Ga", 0.0, 0.5, 0.3857], ["Ga", 0.1667, 0.8333, 0.3857], ["Ga", 0.0, 0.0, 0.3857], ["Ga", 0.1667, 0.3333, 0.3857], ["Ga", 0.3333, 0.6667, 0.3857], ["Ga", 0.3333, 0.1667, 0.3857], ["Ga", 0.5, 0.5, 0.3857], ["Ga", 0.6667, 0.8333, 0.3857], ["Ga", 0.5, 0.0, 0.3857], ["Ga", 0.6667, 0.3333, 0.3857], ["Ga", 0.8333, 0.6667, 0.3857], ["Ga", 0.8333, 0.1667, 0.3857], ["N", 0.1667, 0.6667, 0.3717], ["N", 0.3333, 1.0, 0.3717], ["N", 0.1667, 0.1667, 0.3717], ["N", 0.3333, 0.5, 0.3717], ["N", 0.5, 0.8333, 0.3717], ["N", 0.5, 0.3333, 0.3717], ["N", 0.6667, 0.6667, 0.3717], ["N", 0.8333, 1.0, 0.3717], ["N", 0.6667, 0.1667, 0.3717], ["N", 0.8333, 0.5, 0.3717], ["N", 0.0, 0.8333, 0.3717], ["N", 1.0, 0.3333, 0.3717], ["H", 0.3333, 1.0, 0.3494], ["H", 0.1667, 0.1667, 0.3494], ["H", 0.3333, 0.5, 0.3494], ["H", 0.5, 0.8333, 0.3494], ["H", 0.6667, 0.6667, 0.3494], ["H", 0.6667, 0.1667, 0.3494], ["H", 0.8333, 0.5, 0.3494], ["H", 0.0, 0.8333, 0.3494], ["H", 1.0, 0.3333, 0.3494], ["Ga", 0.0037, 0.5019, 0.0015], ["Ga", 0.1694, 0.8322, 0.0015], ["Ga", 0.9985, 0.9966, 0.9977], ["Ga", 0.1656, 0.3337, 0.9983], ["Ga", 0.3348, 0.668, 0.9991], ["Ga", 0.3345, 0.1647, 0.9999], ["Ga", 0.4986, 0.4971, 0.0012], ["Ga", 0.6641, 0.8377, 0.0034], ["Ga", 0.4999, 0.0006, 0.0005], ["Ga", 0.6629, 0.3301, 0.9992], ["Ga", 0.8321, 0.6667, 0.9985], ["Ga", 0.8322, 0.1682, 0.0005], ["N", 0.1709, 0.6683, 0.0154], ["N", 0.3339, 1.0, 0.0146], ["N", 0.1655, 0.1649, 0.0119], ["N", 0.3323, 0.4999, 0.0132], ["N", 0.4965, 0.834, 0.0151], ["N", 0.4991, 0.331, 0.0149], ["N", 0.6661, 0.6673, 0.0135], ["N", 0.8374, 0.0035, 0.014], ["N", 0.665, 0.1666, 0.0146], ["N", 0.8316, 0.4992, 0.0124], ["N", 0.9999, 0.8315, 0.0135], ["N", 0.0006, 0.3331, 0.014], ["Ga", 0.1679, 0.6673, 0.0571], ["Ga", 0.3337, 0.0002, 0.0568], ["Ga", 0.1662, 0.1663, 0.0555], ["Ga", 0.3326, 0.5001, 0.0562], ["Ga", 0.4984, 0.8333, 0.0572], ["Ga", 0.4999, 0.3324, 0.0569], ["Ga", 0.6669, 0.6663, 0.0566], ["Ga", 0.8352, 0.0015, 0.0566], ["Ga", 0.6662, 0.1667, 0.0567], ["Ga", 0.8326, 0.4998, 0.056], ["Ga", 0.9998, 0.8333, 0.0562], ["Ga", 0.0004, 0.3331, 0.0565], ["N", 0.0, 0.5, 0.0707], ["N", 0.1667, 0.8333, 0.0707], ["N", 0.0, 0.0, 0.0707], ["N", 0.1667, 0.3333, 0.0707], ["N", 0.3333, 0.6667, 0.0707], ["N", 0.3333, 0.1667, 0.0707], ["N", 0.5, 0.5, 0.0707], ["N", 0.6667, 0.8333, 0.0707], ["N", 0.5, 0.0, 0.0707], ["N", 0.6667, 0.3333, 0.0707], ["N", 0.8333, 0.6667, 0.0707], ["N", 0.8333, 0.1667, 0.0707], ["Ga", 0.0, 0.5, 0.1134], ["Ga", 0.1667, 0.8333, 0.1134], ["Ga", 0.0, 0.0, 0.1134], ["Ga", 0.1667, 0.3333, 0.1134], ["Ga", 0.3333, 0.6667, 0.1134], ["Ga", 0.3333, 0.1667, 0.1134], ["Ga", 0.5, 0.5, 0.1134], ["Ga", 0.6667, 0.8333, 0.1134], ["Ga", 0.5, 0.0, 0.1134], ["Ga", 0.6667, 0.3333, 0.1134], ["Ga", 0.8333, 0.6667, 0.1134], ["Ga", 0.8333, 0.1667, 0.1134], ["N", 0.1667, 0.6667, 0.1274], ["N", 0.3333, 1.0, 0.1274], ["N", 0.1667, 0.1667, 0.1274], ["N", 0.3333, 0.5, 0.1274], ["N", 0.5, 0.8333, 0.1274], ["N", 0.5, 0.3333, 0.1274], ["N", 0.6667, 0.6667, 0.1274], ["N", 0.8333, 1.0, 0.1274], ["N", 0.6667, 0.1667, 0.1274], ["N", 0.8333, 0.5, 0.1274], ["N", 0.0, 0.8333, 0.1274], ["N", 1.0, 0.3333, 0.1274], ["Ga", 0.1667, 0.6667, 0.1701], ["Ga", 0.3333, 1.0, 0.1701], ["Ga", 0.1667, 0.1667, 0.1701], ["Ga", 0.3333, 0.5, 0.1701], ["Ga", 0.5, 0.8333, 0.1701], ["Ga", 0.5, 0.3333, 0.1701], ["Ga", 0.6667, 0.6667, 0.1701], ["Ga", 0.8333, 1.0, 0.1701], ["Ga", 0.6667, 0.1667, 0.1701], ["Ga", 0.8333, 0.5, 0.1701], ["Ga", 0.0, 0.8333, 0.1701], ["Ga", 1.0, 0.3333, 0.1701], ["N", 0.0, 0.5, 0.184], ["N", 0.1667, 0.8333, 0.184], ["N", 0.0, 0.0, 0.184], ["N", 0.1667, 0.3333, 0.184], ["N", 0.3333, 0.6667, 0.184], ["N", 0.3333, 0.1667, 0.184], ["N", 0.5, 0.5, 0.184], ["N", 0.6667, 0.8333, 0.184], ["N", 0.5, 0.0, 0.184], ["N", 0.6667, 0.3333, 0.184], ["N", 0.8333, 0.6667, 0.184], ["N", 0.8333, 0.1667, 0.184], ["Ga", 0.0, 0.5, 0.2268], ["Ga", 0.1667, 0.8333, 0.2268], ["Ga", 0.0, 0.0, 0.2268], ["Ga", 0.1667, 0.3333, 0.2268], ["Ga", 0.3333, 0.6667, 0.2268], ["Ga", 0.3333, 0.1667, 0.2268], ["Ga", 0.5, 0.5, 0.2268], ["Ga", 0.6667, 0.8333, 0.2268], ["Ga", 0.5, 0.0, 0.2268], ["Ga", 0.6667, 0.3333, 0.2268], ["Ga", 0.8333, 0.6667, 0.2268], ["Ga", 0.8333, 0.1667, 0.2268], ["N", 0.1667, 0.6667, 0.2407], ["N", 0.3333, 1.0, 0.2407], ["N", 0.1667, 0.1667, 0.2407], ["N", 0.3333, 0.5, 0.2407], ["N", 0.5, 0.8333, 0.2407], ["N", 0.5, 0.3333, 0.2407], ["N", 0.6667, 0.6667, 0.2407], ["N", 0.8333, 1.0, 0.2407], ["N", 0.6667, 0.1667, 0.2407], ["N", 0.8333, 0.5, 0.2407], ["N", 0.0, 0.8333, 0.2407], ["N", 1.0, 0.3333, 0.2407], ["H", 0.3333, 1.0, 0.263], ["H", 0.1667, 0.1667, 0.263], ["H", 0.3333, 0.5, 0.263], ["H", 0.5, 0.8333, 0.263], ["H", 0.6667, 0.6667, 0.263], ["H", 0.6667, 0.1667, 0.263], ["H", 0.8333, 0.5, 0.263], ["H", 0.0, 0.8333, 0.263], ["H", 1.0, 0.3333, 0.263], ["Ga", 0.6991, 0.1663, 0.8137], ["Ti", 0.2363, 0.5049, 0.7427], ["O", 0.9676, 0.4425, 0.8642], ["O", 0.7163, 0.64, 0.758], ["O", 0.1878, 0.3459, 0.764], ["O", 0.8911, 0.8307, 0.9069], ["O", 0.1284, 0.4932, 0.9115], ["O", 0.6284, 0.7467, 0.9169], ["O", 0.1604, 0.3379, 0.9583], ["O", 0.0056, 0.0222, 0.7602], ["O", 0.1755, 0.9732, 0.9165], ["Ti", 0.5314, 0.856, 0.9327], ["O", 0.1275, 0.5468, 0.7674], ["Ti", 0.0249, 0.3418, 0.7903], ["O", 0.7041, 0.4966, 0.8118], ["O", 0.6327, 0.3067, 0.9588], ["Ti", 0.1633, 0.502, 0.8587], ["O", 0.8613, 0.1739, 0.6521], ["O", 0.6955, 0.1189, 0.7107], ["O", 0.9729, 0.9563, 0.9575], ["O", 0.0997, 0.0343, 0.8621], ["O", 0.8332, 0.6888, 0.9577], ["Ga", 0.6419, 0.3687, 0.7801], ["O", 0.2293, 0.7526, 0.7009], ["O", 0.0352, 0.672, 0.917], ["Ti", 0.1705, 0.1729, 0.7766], ["O", 0.9041, 0.2657, 0.7575], ["Ga", 0.342, 0.8396, 0.8398], ["Ti", 0.3153, 0.331, 0.6724], ["O", 0.5042, 0.3716, 0.7583], ["Ti", 0.8456, 0.4859, 0.6769], ["Ti", 0.5417, 0.5395, 0.7348], ["Ti", 0.0499, 0.0147, 0.8985], ["O", 0.4883, 0.1523, 0.9111], ["O", 0.5471, 0.8364, 0.7051], ["Ti", 0.1785, 0.6422, 0.9376], ["O", 0.7255, 0.9426, 0.7568], ["O", 0.3566, 0.8453, 0.9176], ["Ga", 0.7089, 0.6626, 0.798], ["Ti", 0.6374, 0.8245, 0.83], ["O", 0.6416, 0.7981, 0.6507], ["O", 0.5512, 0.6766, 0.8071], ["O", 0.6713, 0.7137, 0.8596], ["O", 0.3486, 0.6895, 0.9586], ["O", 0.0527, 0.5386, 0.9634], ["O", 0.1925, 0.8737, 0.6514], ["Ga", 0.7853, 0.8278, 0.9439], ["O", 0.6116, 0.1926, 0.7827], ["O", 0.0135, 0.1753, 0.8004], ["O", 0.0822, 0.905, 0.7065], ["O", 0.2361, 0.6824, 0.8612], ["Ti", 0.9904, 0.1464, 0.67], ["O", 0.1471, 0.4536, 0.8213], ["Ga", 0.8693, 0.6296, 0.7428], ["O", 0.3394, 0.2093, 0.6521], ["Ti", 0.0706, 0.0453, 0.7214], ["Ti", 0.1073, 0.6849, 0.7883], ["O", 0.5237, 0.0012, 0.6547], ["O", 0.822, 0.8451, 0.8097], ["O", 0.6216, 0.2953, 0.7146], ["Ti", 0.7914, 0.2971, 0.7332], ["O", 0.9985, 0.0176, 0.6497], ["O", 0.6399, 0.6461, 0.705], ["O", 0.2501, 0.1406, 0.7428], ["Ti", 0.1652, 0.3363, 0.92], ["O", 0.3556, 0.1542, 0.9597], ["O", 0.0164, 0.5384, 0.6545], ["O", 0.2646, 0.8182, 0.8035], ["O", 0.16, 0.3258, 0.6513], ["O", 0.4991, 0.0023, 0.9595], ["O", 0.4731, 0.4969, 0.6519], ["O", 0.8051, 0.4482, 0.7564], ["O", 0.1817, 0.8363, 0.9607], ["O", 0.8966, 0.0268, 0.7041], ["O", 0.7961, 0.3355, 0.9132], ["O", 0.3358, 0.682, 0.6525], ["Ga", 0.6452, 0.6408, 0.6664], ["O", 0.8964, 0.389, 0.7022], ["Ga", 0.2622, 0.0962, 0.8421], ["O", 0.6621, 0.8666, 0.964], ["O", 0.8717, 0.3437, 0.8113], ["Ga", 0.8549, 0.9995, 0.787], ["Ga", 0.5135, 0.1685, 0.87], ["O", 0.3603, 0.007, 0.8534], ["Ti", 0.6876, 0.1857, 0.9366], ["O", 0.9834, 0.6179, 0.8196], ["Ga", 0.1801, 0.5987, 0.6782], ["Ti", 0.9205, 0.5004, 0.8975], ["Ti", 0.7063, 0.661, 0.8917], ["Ga", 0.4343, 0.235, 0.7264], ["O", 0.0268, 0.7451, 0.763], ["O", 0.6445, 0.0145, 0.9156], ["O", 0.1538, 0.1979, 0.6961], ["Ti", 0.2318, 0.9068, 0.6889], ["O", 0.4229, 0.5966, 0.7465], ["O", 0.3959, 0.0771, 0.6997], ["O", 0.6695, 0.2447, 0.8479], ["O", 0.7807, 0.609, 0.6506], ["O", 0.4942, 0.4578, 0.962], ["O", 0.4117, 0.2583, 0.8586], ["Ti", 0.4801, 0.3254, 0.9395], ["Ga", 0.0186, 0.8079, 0.9396], ["Ti", 0.7129, 0.9654, 0.7197], ["O", 0.2669, 0.4288, 0.8772], ["O", 0.4219, 0.383, 0.7071], ["Ti", 0.842, 0.4702, 0.8357], ["O", 0.8083, 0.1868, 0.9615], ["O", 0.2552, 0.1396, 0.8051], ["Ti", 0.3447, 0.993, 0.9334], ["O", 0.5704, 0.4751, 0.9017], ["O", 0.8736, 0.6115, 0.7035], ["O", 0.315, 0.2954, 0.9172], ["O", 0.0306, 0.1655, 0.9077], ["O", 0.6845, 0.318, 0.6565], ["Ga", 0.5029, 0.8299, 0.6677], ["O", 0.5125, 0.8602, 0.8459], ["Ga", 0.5832, 0.1581, 0.6838], ["O", 0.1991, 0.4836, 0.7041], ["O", 0.8178, 0.554, 0.8746], ["O", 0.732, 0.0203, 0.8141], ["Ga", 0.4022, 0.3852, 0.8817]]}, "definitions": "The barrier for holes is the channel's valence edge less the insulator's, and that for electrons is the insulator's conduction edge less the channel's. By our own rule, the glass's valence edge passes over one filled level for every 20 anions, which in oxides usually puts it 0.2 to 0.7 eV under the highest, and with nitrogen can put it further. Its conduction edge passes over up to as many empty levels that are spread over fewer than ten atoms.", "notes_on_the_results": {"known_limit": "Against 12 measured cases on GaN and SiC, ten of this method's conduction edges were within about 0.8 eV, as often high as low. MgO's was about 3 eV too low, and that of an oxide of Al and Ti 1.5 eV too high. So a change in the barrier for electrons between insulators was no better than predicting none. "}, "run_times": ["r²SCAN and HSE06 on the channel's crystal (4 atoms): 11 s on 16 vCPUs (Intel Xeon).", "melt, quench and vibrations of the glass with PET-MAD, 6 runs (112 atoms): 2,426 to 2,593 s each on 4 vCPUs (AMD EPYC).", "r²SCAN relaxation of the glass in the DFT code, 6 runs (112 atoms): 169 to 519 s each on 16 vCPUs (AMD EPYC).", "levels of the glass in the DFT code, once with HSE06 and twice with dielectric-dependent PBE0, 6 runs (112 atoms): 354 to 638 s each on 16 vCPUs (AMD EPYC).", "melt and quench of the insulator on the channel with PET-MAD, 10 runs (289 atoms): 743 to 1,578 s each on 16 vCPUs (AMD EPYC, Intel Xeon).", "r²SCAN relaxation of the stack in the DFT code, 10 runs (379 atoms): 341 to 715 s each on 16 vCPUs (AMD EPYC)."]}